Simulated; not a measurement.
{"formula": "CsPSeS2", "space_group": "Immm", "property": "effective masses", "method": {"name": "r²SCAN+rVV10 without spin–orbit coupling or phonons, as the bare bands' conductivity masses, averaged over each edge's carriers at 300 K", "program": "The DFT code and BoltzTraP2 26.3.1", "known_error": "In our tests against HSE06 with spin–orbit coupling, r²SCAN's mean masses were 8% off for the electrons of 12 semiconductors and 13% off for the holes of nine, which were mostly too light."}, "notes": ["A carrier's mass is the harmonic mean over directions.", "The distance to the next band is the least at one k-point, among the states within 0.1 eV of the edge.", "Coordinates of k are in the reciprocal axes of the conventional cell.", "The remaining notes are on the crystal's structure and ground state.", "The gap in r²SCAN+rVV10 is typically 20 to 30% too narrow, by our tests."], "caution": "Some of these results are doubtful; see the notes after them.", "structure": {"cell": {"a": 7.272, "b": 8.601, "c": 9.633}, "sites": [["Cs", "4g", 0, 0.2681, 0], ["P", "4i", 0, 0, 0.3364], ["Se", "4h", 0, 0.1964, 0.5], ["S", "8m", 0.2339, 0, 0.2314]], "relaxed_in": "r²SCAN+rVV10", "starting_structure": "a calculated one, made by putting other elements into a structure from the Materials Project or the Crystallography Open Database and relaxing it with the learned potential PET-OMat"}, "values": {"electron_mass_mₑ": 1.2, "electron_masses_by_direction_mₑ": {"along c": 0.9, "along a": 1.1, "along b": 2.5}, "electron_density_of_states_mass_mₑ": 3.3, "effective_density_of_conduction_states_at_300_K_per_cm3": 1.5e+20, "conduction_bottom_at": "zone-boundary point k = (0, 0.5, 0.5)", "distance_to_the_next_conduction_band_eV": 0.69, "hole_mass_mₑ": 1.9, "hole_masses_by_direction_mₑ": {"along a": 0.99, "along c": 2.4, "along b": 5.1}, "hole_density_of_states_mass_mₑ": 4.3, "effective_density_of_valence_states_at_300_K_per_cm3": 2.2e+20, "valence_top_at": "near k = (0, 0, 0.26)", "distance_to_the_next_valence_band_eV": 0.0}, "ground_state": {"method": "r²SCAN+rVV10", "program": "dft", "energy_above_hull_meV_per_atom": 5, "magnetic_order": "none"}, "notes_on_the_results": {"notes": ["HSE06 puts the valence top at Γ, so the holes' masses may differ from these."]}, "run_times": {"this_property": ["r²SCAN+rVV10 single point with band energies (10 atoms, 32 k-points, bands at 38 k-points): 11 s on 4 vCPUs (Intel Xeon).", "r²SCAN+rVV10 single point with band energies, 4 runs (10 atoms, 32 k-points): from 8 s to 20 s (both of those: bands at 320 k-points) on 16 vCPUs, summing to 58 s.", "BoltzTraP2, band interpolation and Boltzmann transport (10 atoms, 5 bands, 453 irreducible k-points): 5 s on 4 vCPUs (Intel Xeon).", "Together these used 17 vCPU-minutes."]}}